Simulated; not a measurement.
{"formula": "Ti13Co8Al9", "space_group": "R3m", "property": "magnetic ground state among collinear orders", "method": {"name": "r²SCAN", "program": "dft", "known_error": "On metals of V to Ni other than oxides and halides in our tests, it told rightly whether a magnet has a net moment or is an antiferromagnet in 82 of 96, made strong magnets' net moments 14% too large on average, and gave moments to 13 of 22 that have no magnetic order. Its competing phases and elements may have used any of our builds. Put on one zero, their energies agreed within 0.13 meV per atom in nine of ten, but about one magnetic run in fifty ended in another state."}, "notes": ["The moments are spins alone, and a site's is that within a sphere whose radius is about 0.4 of its atom's shortest bond.", "A label such as Ti1 counts that element's sites, in the structure's order.", "Moments that are too large can reverse the polarisation's sign, as they do in iron.", "In our tests r²SCAN made most magnetic metals' net moments too large, a few by over half. A weak moment can be several times too large, and even a large one may not be real."], "caution": "Some of these results are doubtful; see the notes after them.", "values": {"magnetic_order": "ferrimagnetic", "kind_of_order_is_decided_in_this_method": false, "net_moment_μB_per_formula_unit": 1.92, "magnetisation_T": 0.053, "site_moments_μB": {"Ti1": 0.06, "Ti2": [0.19, 0.08], "Ti3": [0.61, 0.58], "Ti4": -0.02, "Ti5": [0.36, -0.4], "Co1": 0.28, "Co2": -0.44, "Co3": [0.14, -0.05], "Co4": [-0.08, -0.15]}, "spin_polarisation_at_fermi_level_percent": -2, "list_of_orders": [{"order": "the ground state's order (spins opposed in all of the Co2–Ti3 pairs at 2.40 Å, 1/3 of the Co2–Ti5 pairs at 2.43 Å and 2/3 of the Ti5–Ti5 pairs at 3.22 Å)", "energy_meV_per_magnetic_atom": -0.7}, {"order": "spins opposed in all of the Co2–Ti3 pairs at 2.40 Å, none of the Co2–Ti5 pairs at 2.43 Å and none of the Ti5–Ti5 pairs at 3.22 Å (0.3 to 0.6 μB on only 2/3 of the Ti)", "energy_meV_per_magnetic_atom": 0}, {"order": "spins opposed in 2/3 of the Co2–Ti3 pairs at 2.40 Å, 1/3 of the Co2–Ti5 pairs at 2.43 Å and 2/3 of the Ti5–Ti5 pairs at 3.22 Å (0.4 μB on only 1/5 of the Co)", "energy_meV_per_magnetic_atom": 0.3}]}, "structure": {"cell": {"a": 8.414, "c": 20.676}, "sites": [["Ti", "3a", 0, 0, 0], ["Ti", "9b", 0.123, 0.877, 0.3389], ["Ti", "9b", 0.1369, 0.8631, 0.6882], ["Ti", "9b", 0.1736, 0.8264, 0.8269], ["Ti", "9b", 0.2054, 0.7946, 0.2155], ["Co", "3a", 0, 0, 0.1204], ["Co", "3a", 0, 0, 0.6235], ["Co", "9b", 0.1658, 0.8342, 0.9534], ["Co", "9b", 0.1688, 0.8312, 0.4542], ["Al", "3a", 0, 0, 0.2386], ["Al", "3a", 0, 0, 0.4486], ["Al", "3a", 0, 0, 0.7792], ["Al", "9b", 0.1585, 0.8415, 0.0806], ["Al", "9b", 0.215, 0.785, 0.5666]], "relaxed_in": "r²SCAN", "starting_structure": "a calculated one from the Materials Project"}, "ground_state": {"method": "r²SCAN", "program": "dft", "energy_above_hull_meV_per_atom": 0}, "notes_on_the_results": {"notes": ["By their coarse meshes of k-points, the list's energies can be several meV off.", "The polarisation is averaged over about 0.1 eV, and is negative since it favours the minority spin.", "The magnetic order is undecided, since the lowest states are too close to rank with confidence. One of them has a net moment of 0.1 μB per formula unit, and the values are for another. Spins are opposed in all of the Co2–Ti3 pairs at 2.40 Å and in 1/3 of the Co2–Ti5 pairs at 2.42 Å.", "This is the lowest state found from 50 collinear starts. The list's distances and energies, per magnetic atom, are from rougher runs with fewer k-points, on the structure relaxed from parallel spins. With the two compared states relaxed and with the full k-points, this state lies 1.5 meV per magnetic atom below the state that parallel spins led to. Some spins of a parallel start turned over by themselves, so there is no relaxed parallel state to compare with. The list leaves out further states, from +1.9 up. The atoms that count as magnetic here are 46% of the Ti and 1/8 of the Co.", "In its magnetic order, a distortion shifts atoms by up to 0.02 Å, which is averaged out in the structure that is given.", "It isn't a half-metal: the majority spin has a gap of 0.14 eV, but the Fermi level lies 0.13 eV above it."]}}